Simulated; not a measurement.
{"formula": "Na3Ca2AuO6", "space_group": "C2/m", "property": "elastic stiffness", "method": {"name": "r²SCAN, from the stresses under strains of about 1% with the atoms relaxed, at 0 K", "program": "dft", "known_error": "In our tests of r²SCAN on semiconductors and insulators without moments, the bulk modulus was typically 6% from the measured one (167 crystals), and the shear modulus 4%, mostly too high (57)."}, "notes": ["The constants are the independent ones, in Voigt's notation, with x along a and y in the plane of a and b.", "The first three moduli are a polycrystal's, as Hill's means of Reuss's and Voigt's bounds, and they give the sound speeds and the Debye temperature. The hydrostatic bulk modulus is a single crystal's, in the limit of zero pressure. The minimum conductivity is Cahill's estimate of what vibrations alone would carry in the same solid fully disordered, at high temperature, and isn't the crystal's.", "An elastically stable crystal can still have unstable vibrations.", "The values leave out spin–orbit coupling.", "The remaining notes are on the crystal's structure and ground state.", "In our tests on compounds of Rh, Ir, Pd, Pt or Au with oxygen or a halogen, the gap in r²SCAN was typically 30 to 50% narrower than HSE06's, which may itself be too wide."], "structure": {"cell": {"a": 5.703, "b": 9.881, "c": 5.781, "beta": 109.22}, "sites": [["Na", "2a", 0, 0, 0], ["Na", "4g", 0, 0.3431, 0], ["Ca", "4h", 0, 0.1673, 0.5], ["Au", "2d", 0, 0.5, 0.5], ["O", "4i", 0.2731, 0, 0.7104], ["O", "8j", 0.2195, 0.3525, 0.718]], "relaxed_in": "r²SCAN", "starting_structure": "a calculated one from the Alexandria database"}, "values": {"bulk_modulus_GPa": 80.4, "shear_modulus_GPa": 46.6, "young_modulus_GPa": 117, "poisson_ratio": 0.26, "elastically_stable": true, "elastic_constants_GPa": {"C11": 175, "C12": 52.9, "C13": 44.2, "C22": 163, "C23": 36.0, "C33": 131, "C44": 31.7, "C55": 41.5, "C66": 55.2, "C15": -4.0, "C25": -3.8, "C35": -5.4, "C46": -4.1}, "density_g_per_cm3": 4.77, "hydrostatic_bulk_modulus_GPa": 79.2, "bulk_modulus_bounds_GPa": [79.2, 81.6], "shear_modulus_bounds_GPa": [45.2, 48.0], "universal_anisotropy_index": 0.35, "bulk_over_shear_modulus": 1.73, "young_moduli_along_x_y_z_GPa": [149, 142, 116], "linear_compressibilities_along_x_y_z_per_TPa": [3.16, 3.92, 5.56], "longitudinal_sound_speed_km_per_s": 5.46, "transverse_sound_speed_km_per_s": 3.12, "mean_sound_speed_km_per_s": 3.47, "debye_temperature_K": 442, "minimum_lattice_thermal_conductivity_W_per_m_K": 1.2}, "ground_state": {"method": "r²SCAN", "program": "dft", "energy_above_hull_meV_per_atom": 0, "magnetic_order": "none"}, "run_times": {"this_property": ["r²SCAN relaxation in a fixed cell for the elastic constants, 9 runs (12 atoms, 5×5×5 k-mesh): from 5 s (3 steps) to 19 s (4 steps) on 16 vCPUs, summing to 94 s."]}}